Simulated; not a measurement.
{"series": "Core levels of the products of the adsorption of PCl3 on Ru(0001)", "what_changes": "how the surface is ended", "about": "These values are gathered from the members' own records, and the series may have further members that aren't given here. A pair of members is compared in the methods that have both. The methods disagree on it if two put it in opposite orders, each by more than any stated margin, and it's otherwise too close to tell if one is within that margin. Signs are counted likewise. A percentage is null where the mean size is within the margin. Agreement between methods doesn't show that they're right.", "quantities": [{"quantity": "P 2p3/2 binding energy from the Fermi level, in eV", "methods_and_checks": ["Plane-wave PAW DFT in VASP 6.6.1, as the difference of total energies with and without a core hole, corrected on a surface for the hole's periodic images. Each functional takes the same structure, which r²SCAN+rVV10 in our DFT code relaxed, mostly from a learned potential's proposal. Each element's binding energies are tied to one measured line, so the functionals' agreement on their size shows little, and it's their changes between members that test them. The runs have a frozen core, and on our test molecules r²SCAN's 2p shifts of Al, Si, P and S were on average 6 to 7% larger than all-electron PySCF's, by up to 0.6 eV, and some metals' were off by as large a share or more. A small shift whose initial- and final-state parts nearly cancel can be off by a larger one. A member with unlike atoms of an element gives the sort that its note names. Unless the quantity names an element, that atom can be of another element from one member to the next, as the one that binds comes first. Outside metals each face has its own zero, its vacuum level, so a change of binding energy between faces includes that of their potentials, and spectra wouldn't show it as it stands. Members can differ in their site and coverage, and their own records have the known errors."], "members": [{"member": "bare Ru(0001)", "note": "2p3/2 of P, bonded to 3 Ru of the surface; its sort is unchecked against measurements", "r²SCAN": 128.17, "RPBE": 128.26, "PBEsol": 128.39}, {"member": "Ru(0001), with a quarter layer of O in hcp hollows (2×2)", "note": "2p3/2 of P in ClP, bonded to Cl, and to O and 2 Ru of the surface; its sort is unchecked against measurements", "r²SCAN": 130.45, "RPBE": 130.43, "PBEsol": 130.48}], "agreement": {"margin": 0.1, "all methods": {"on_each_member's_sign": {"agree": 2, "disagree": 0}, "on_each_pair's_order": {"agree": 1, "disagree": 0}}, "RPBE against r²SCAN": {"on_each_member's_sign": {"agree": 2, "disagree": 0}, "on_each_pair's_order": {"agree": 1, "disagree": 0}, "mean_difference": 0.035, "mean_absolute_difference_as_percent_of_the_mean_size": 0.0, "mean_absolute_difference_in_changes_between_members_as_percent_of_their_mean_size": 4.8}, "PBEsol against r²SCAN": {"on_each_member's_sign": {"agree": 2, "disagree": 0}, "on_each_pair's_order": {"agree": 1, "disagree": 0}, "mean_difference": 0.125, "mean_absolute_difference_as_percent_of_the_mean_size": 0.1, "mean_absolute_difference_in_changes_between_members_as_percent_of_their_mean_size": 8.3}}}, {"quantity": "shift from free PCl3's P bonded to 3 Cl, in eV", "methods_and_checks": ["Plane-wave PAW DFT in VASP 6.6.1, as the difference of total energies with and without a core hole, corrected on a surface for the hole's periodic images. Each functional takes the same structure, which r²SCAN+rVV10 in our DFT code relaxed, mostly from a learned potential's proposal. Each element's binding energies are tied to one measured line, so the functionals' agreement on their size shows little, and it's their changes between members that test them. The runs have a frozen core, and on our test molecules r²SCAN's 2p shifts of Al, Si, P and S were on average 6 to 7% larger than all-electron PySCF's, by up to 0.6 eV, and some metals' were off by as large a share or more. A small shift whose initial- and final-state parts nearly cancel can be off by a larger one. A member with unlike atoms of an element gives the sort that its note names. Unless the quantity names an element, that atom can be of another element from one member to the next, as the one that binds comes first. Outside metals each face has its own zero, its vacuum level, so a change of binding energy between faces includes that of their potentials, and spectra wouldn't show it as it stands. Members can differ in their site and coverage, and their own records have the known errors."], "members": [{"member": "bare Ru(0001)", "note": "2p3/2 of P, bonded to 3 Ru of the surface; counted from free PCl3's P bonded to 3 Cl; its sort is unchecked against measurements", "r²SCAN": -6.64, "RPBE": -6.5, "PBEsol": -6.17}, {"member": "Ru(0001), with a quarter layer of O in hcp hollows (2×2)", "note": "2p3/2 of P in ClP, bonded to Cl, and to O and 2 Ru of the surface; counted from free PCl3's P bonded to 3 Cl; its sort is unchecked against measurements", "r²SCAN": -4.2, "RPBE": -4.18, "PBEsol": -3.95}], "agreement": {"margin": 0.1, "all methods": {"on_each_member's_sign": {"agree": 2, "disagree": 0}, "on_each_pair's_order": {"agree": 1, "disagree": 0}}, "RPBE against r²SCAN": {"on_each_member's_sign": {"agree": 2, "disagree": 0}, "on_each_pair's_order": {"agree": 1, "disagree": 0}, "mean_difference": 0.08, "mean_absolute_difference_as_percent_of_the_mean_size": 1.5, "mean_absolute_difference_in_changes_between_members_as_percent_of_their_mean_size": 4.9}, "PBEsol against r²SCAN": {"on_each_member's_sign": {"agree": 2, "disagree": 0}, "on_each_pair's_order": {"agree": 1, "disagree": 0}, "mean_difference": 0.36, "mean_absolute_difference_as_percent_of_the_mean_size": 6.6, "mean_absolute_difference_in_changes_between_members_as_percent_of_their_mean_size": 9.0}}}, {"quantity": "Cl 2p3/2 binding energy from the Fermi level, in eV", "methods_and_checks": ["Plane-wave PAW DFT in VASP 6.6.1, as the difference of total energies with and without a core hole, corrected on a surface for the hole's periodic images. Each functional takes the same structure, which r²SCAN+rVV10 in our DFT code relaxed, mostly from a learned potential's proposal. Each element's binding energies are tied to one measured line, so the functionals' agreement on their size shows little, and it's their changes between members that test them. The runs have a frozen core, and on our test molecules r²SCAN's 2p shifts of Al, Si, P and S were on average 6 to 7% larger than all-electron PySCF's, by up to 0.6 eV, and some metals' were off by as large a share or more. A small shift whose initial- and final-state parts nearly cancel can be off by a larger one. A member with unlike atoms of an element gives the sort that its note names. Unless the quantity names an element, that atom can be of another element from one member to the next, as the one that binds comes first. Outside metals each face has its own zero, its vacuum level, so a change of binding energy between faces includes that of their potentials, and spectra wouldn't show it as it stands. Members can differ in their site and coverage, and their own records have the known errors."], "members": [{"member": "bare Ru(0001)", "note": "2p3/2 of Cl, bonded to 3 Ru of the surface; its sort is unchecked against measurements", "r²SCAN": 198.8, "RPBE": 198.87, "PBEsol": 198.92}, {"member": "Ru(0001), with a quarter layer of O in hcp hollows (2×2)", "note": "2p3/2 of Cl, bonded to 3 Ru of the surface; its sort is unchecked against measurements", "r²SCAN": 198.42, "RPBE": 198.51, "PBEsol": 198.58}], "agreement": {"margin": 0.1, "all methods": {"on_each_member's_sign": {"agree": 2, "disagree": 0}, "on_each_pair's_order": {"agree": 1, "disagree": 0}}, "RPBE against r²SCAN": {"on_each_member's_sign": {"agree": 2, "disagree": 0}, "on_each_pair's_order": {"agree": 1, "disagree": 0}, "mean_difference": 0.08, "mean_absolute_difference_as_percent_of_the_mean_size": 0.0, "mean_absolute_difference_in_changes_between_members_as_percent_of_their_mean_size": 5.3}, "PBEsol against r²SCAN": {"on_each_member's_sign": {"agree": 2, "disagree": 0}, "on_each_pair's_order": {"agree": 1, "disagree": 0}, "mean_difference": 0.14, "mean_absolute_difference_as_percent_of_the_mean_size": 0.1, "mean_absolute_difference_in_changes_between_members_as_percent_of_their_mean_size": 10.5}}}, {"quantity": "shift from free PCl3's Cl bonded to P, in eV", "methods_and_checks": ["Plane-wave PAW DFT in VASP 6.6.1, as the difference of total energies with and without a core hole, corrected on a surface for the hole's periodic images. Each functional takes the same structure, which r²SCAN+rVV10 in our DFT code relaxed, mostly from a learned potential's proposal. Each element's binding energies are tied to one measured line, so the functionals' agreement on their size shows little, and it's their changes between members that test them. The runs have a frozen core, and on our test molecules r²SCAN's 2p shifts of Al, Si, P and S were on average 6 to 7% larger than all-electron PySCF's, by up to 0.6 eV, and some metals' were off by as large a share or more. A small shift whose initial- and final-state parts nearly cancel can be off by a larger one. A member with unlike atoms of an element gives the sort that its note names. Unless the quantity names an element, that atom can be of another element from one member to the next, as the one that binds comes first. Outside metals each face has its own zero, its vacuum level, so a change of binding energy between faces includes that of their potentials, and spectra wouldn't show it as it stands. Members can differ in their site and coverage, and their own records have the known errors."], "members": [{"member": "bare Ru(0001)", "note": "2p3/2 of Cl, bonded to 3 Ru of the surface; counted from free PCl3's Cl bonded to P; its sort is unchecked against measurements", "r²SCAN": -2.55, "RPBE": -2.55, "PBEsol": -2.28}, {"member": "Ru(0001), with a quarter layer of O in hcp hollows (2×2)", "note": "2p3/2 of Cl, bonded to 3 Ru of the surface; counted from free PCl3's Cl bonded to P; its sort is unchecked against measurements", "r²SCAN": -2.76, "RPBE": -2.76, "PBEsol": -2.5}], "agreement": {"margin": 0.1, "all methods": {"on_each_member's_sign": {"agree": 2, "disagree": 0}, "on_each_pair's_order": {"agree": 1, "disagree": 0}}, "RPBE against r²SCAN": {"on_each_member's_sign": {"agree": 2, "disagree": 0}, "on_each_pair's_order": {"agree": 1, "disagree": 0}, "mean_difference": 0.0, "mean_absolute_difference_as_percent_of_the_mean_size": 0.0, "mean_absolute_difference_in_changes_between_members_as_percent_of_their_mean_size": 0.0}, "PBEsol against r²SCAN": {"on_each_member's_sign": {"agree": 2, "disagree": 0}, "on_each_pair's_order": {"agree": 1, "disagree": 0}, "mean_difference": 0.265, "mean_absolute_difference_as_percent_of_the_mean_size": 10.0, "mean_absolute_difference_in_changes_between_members_as_percent_of_their_mean_size": 4.8}}}, {"quantity": "shift from the substrate's own line, of a surface atom that the species has changed, in eV", "methods_and_checks": ["Plane-wave PAW DFT in VASP 6.6.1, as the difference of total energies with and without a core hole, corrected on a surface for the hole's periodic images. Each functional takes the same structure, which r²SCAN+rVV10 in our DFT code relaxed, mostly from a learned potential's proposal. Each element's binding energies are tied to one measured line, so the functionals' agreement on their size shows little, and it's their changes between members that test them. The runs have a frozen core, and on our test molecules r²SCAN's 2p shifts of Al, Si, P and S were on average 6 to 7% larger than all-electron PySCF's, by up to 0.6 eV, and some metals' were off by as large a share or more. A small shift whose initial- and final-state parts nearly cancel can be off by a larger one. A member with unlike atoms of an element gives the sort that its note names. Unless the quantity names an element, that atom can be of another element from one member to the next, as the one that binds comes first. Outside metals each face has its own zero, its vacuum level, so a change of binding energy between faces includes that of their potentials, and spectra wouldn't show it as it stands. Members can differ in their site and coverage, and their own records have the known errors."], "members": [{"member": "bare Ru(0001)", "note": "3d5/2 of surface Ru bonded to 9 Ru, and to P of the species; its sort is unchecked against measurements", "r²SCAN": -0.28, "RPBE": -0.28, "PBEsol": -0.28}, {"member": "Ru(0001), with a quarter layer of O in hcp hollows (2×2)", "note": "3d5/2 of surface Ru bonded to 9 Ru, and to P of the species; its sort is unchecked against measurements", "r²SCAN": -0.23, "RPBE": -0.23, "PBEsol": -0.24}], "agreement": {"margin": 0.1, "all methods": {"on_each_member's_sign": {"agree": 2, "disagree": 0}, "on_each_pair's_order": {"agree": 0, "disagree": 0, "too_close_to_tell": 1}}, "RPBE against r²SCAN": {"on_each_member's_sign": {"agree": 2, "disagree": 0}, "on_each_pair's_order": {"agree": 0, "disagree": 0, "too_close_to_tell": 1}, "mean_difference": 0.0, "mean_absolute_difference_as_percent_of_the_mean_size": 0.0, "mean_absolute_difference_in_changes_between_members_as_percent_of_their_mean_size": null}, "PBEsol against r²SCAN": {"on_each_member's_sign": {"agree": 2, "disagree": 0}, "on_each_pair's_order": {"agree": 0, "disagree": 0, "too_close_to_tell": 1}, "mean_difference": -0.005, "mean_absolute_difference_as_percent_of_the_mean_size": 2.0, "mean_absolute_difference_in_changes_between_members_as_percent_of_their_mean_size": null}}}]}